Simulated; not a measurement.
{"formula": "CaRhGe", "space_group": "P2_1/c", "property": "optical response and colour of a metal", "method": {"name": "r²SCAN", "program": "dft", "known_error": "In our tests on 21 metals, its reflectance near 633 nm missed the measured one by 4 percentage points in the median, but by 19 to 28 in copper, TiN and AuAl₂, and in an earlier test by 38 in VN."}, "notes": ["The spectrum is that of independent particles, without local fields or spin–orbit coupling. The free electrons' damping isn't calculated, but taken as 0.1 eV. The transitions between bands are smeared by 0.1 eV, and their lifetimes, which would smooth peaks and dips, are left out.", "A reflectance is a flat surface's at normal incidence, and the colour is that of its mirror reflection in daylight. They and ε are means over polarisations. The film is free-standing and has that mean ε, and the sunlight is AM1.5G. The sphere is far smaller than the wavelength, and a value for a range is a mean over photon energy. The dip is the lowest clear local minimum from 390 to 750 nm, and its place is only rough.", "The lowest plasmon is taken as the first energy at which ε₁ rises through zero with an ε₂ under 2, or under 5 if that zero is sharp. The strongest peak of energy loss can lie far higher. Over 8 eV ε₁ often grazes zero, so the plasmon can be many eV wide, and another zero could have counted. Its energy hasn't been tested against measurement."], "caution": "The crystal's structure or ground state is in some doubt; see the notes after the results.", "structure": {"cell": {"a": 5.935, "b": 5.714, "c": 7.744, "beta": 114.44}, "sites": [["Ca", "4e", 0.2058, 0.1333, 0.3853], ["Rh", "4e", 0.3963, 0.6063, 0.3069], ["Ge", "4e", 0.228, 0.6329, 0.5397]], "relaxed_in": "r²SCAN", "starting_structure": "a calculated one from the Alexandria database"}, "values": {"unscreened_plasma_energy_of_free_electrons_eV": 2.49, "least_unscreened_plasma_energy_over_polarisations_eV": 1.82, "polarisation_of_plasmon_and_onset": "in the direction in which the crystal conducts best", "lowest_plasmon_eV": 13.8, "interband_onset_eV": null, "reflectance_percent": {"450 nm": 48, "550 nm": 44, "633 nm": 50, "650 nm": 50}, "permittivity_at_633_nm": {"ε1": -0.36, "ε2": 15}, "dip_in_reflectance": {"wavelength_nm": 540, "reflectance_percent": 44}, "interband_ε2": {"0.5 eV": 45, "0.75 eV": 38, "1 eV": 35, "1.25 eV": 24, "1.5 eV": 19, "2 eV": 14, "3 eV": 11, "5 eV": 5.1}, "plasmonic_quality_−ε1/ε2_at_633_nm": 0.02, "colour_CIELAB": {"L*": 73, "a*": 4, "b*": -2, "C*": 5}, "sunlight_absorbed_by_an_opaque_piece_percent": 47, "daylight_through_a_10_nm_film_percent": 32, "width_of_hyperbolic_range_eV": 0.0, "absorption_of_a_small_sphere_in_water_um2_per_um3": {"400 to 700 nm": 18, "700 to 1350 nm": 6.4}, "mean_interband_ε2_from_800_to_2500_nm": 31}, "ground_state": {"method": "r²SCAN", "program": "dft", "energy_above_hull_meV_per_atom": 36, "magnetic_order": "none"}, "notes_on_the_results": {"notes": ["The free electrons' plasma energy is 2.49 eV (2.8 along b, 2.7 at 23° from a and 1.8 at 48° from c). The plasmon is given for light polarised in the direction in which the crystal conducts best. That polarisation's ε₁ first rises through zero at 0.57 eV, but with an ε₂ of 35 that is too damped to count as a plasmon. The lowest zero that is sharp, or has little loss, is the plasmon at 13.80 eV.", "For light polarised in the direction in which the crystal conducts best, the ε₂ of the transitions between bands is already over 1 at 0.3 eV, the lowest energy that is looked at, so no onset is given. A clear window, in which it stays under 1 just above the plasmon, is looked for only where the plasmon lies under 5 eV.", "At 633 nm, by axis, ε is −3.3 + 16i at 20° from c, −1.3 + 14i along b and 3.5 + 15i at 44° from a. Depending on the polarisation, the reflectance runs from 46 to 52%, a contrast of 6 points.", "The absorption of a small sphere of it in water has no strong, clear peak between 0.5 and 5 eV, but rises to 71 μm² per μm³ by 5 eV. The sphere's plasmon needs ε₁ near −3.5 and a small ε₂.", "From 0.3 eV, the lowest energy that is looked at, to 3.23 eV, ε₁ is negative for one polarisation and positive for another, and that is the widest of several such stretches. But to count as hyperbolic it has to be larger in size than ε₂ in both, and no such range is 0.05 eV wide. Within that stretch it comes nearest at 0.38 eV, where ε is −21 + 56i along b and 18 + 45i at 48° from c.", "The remaining notes are on the crystal's structure and ground state.", "Another structure of this formula, one from OQMD in space group P4/nmm, lies 23 meV per atom below the crystal."]}, "run_times": {"this_property": ["r²SCAN single point with independent-particle optics (12 atoms, 240 k-points, 193 bands, k·p interpolation between the k-points): 81 s on 16 vCPUs (Intel Xeon)."]}}